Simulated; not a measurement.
{"formula": "Rb2CuMgF6", "space_group": "Pmmm", "property": "altermagnetism and spin splitting", "method": {"name": "r²SCAN+U (U = 3 eV on Cu)", "program": "dft", "known_error": "Its classing of a given order agreed with a second analysis for all 137 antiferromagnets in our tests, so it is as sure as the calculated order and structure."}, "notes": ["The remaining notes are on the crystal's structure and ground state.", "In our tests on five chlorides and bromides, the gap in r²SCAN with a U was up to 1.5 eV too narrow. We have tested no fluoride, whose gap may be several eV too narrow.", "r²SCAN+U can choose the wrong magnetic order, or give one to a crystal that really has none.", "With a U, an order of the d orbitals can distort a crystal far more than it really does."], "values": {"is_altermagnet": false, "largest_spin_moment_within_a_sphere_μB": 0.82}, "structure": {"cell": {"a": 3.963, "b": 4.062, "c": 8.398}, "sites": [["Rb", "2q", 0, 0, 0.253], ["Cu", "1f", 0.5, 0.5, 0], ["Mg", "1h", 0.5, 0.5, 0.5], ["F", "1b", 0.5, 0, 0], ["F", "1d", 0.5, 0, 0.5], ["F", "1e", 0, 0.5, 0], ["F", "1g", 0, 0.5, 0.5], ["F", "2t", 0.5, 0.5, 0.2582]], "relaxed_in": "r²SCAN+U (U = 3 eV on Cu)", "starting_structure": "a calculated one, made by putting other elements into a structure from the Materials Project or the Crystallography Open Database and relaxing it with the learned potential PET-OMat"}, "ground_state": {"method": "r²SCAN+U", "program": "dft", "energy_above_hull_meV_per_atom": 25, "magnetic_order": "antiferromagnetic"}, "notes_on_the_results": {"notes": ["In the calculated order, spins are opposed in all of the Cu–Cu pairs at 3.96 Å and in all at 4.06 Å. The real crystal's pattern can be another.", "It isn't an altermagnet, since a translation takes one spin's atoms to the other's, which makes the two spins' bands the same at every k-point. None of the orders that were searched is one.", "The remaining notes are on the crystal's structure and ground state.", "The crystal's structure is within 0.1 Å of space group P4/mmm.", "The crystal's relaxation began in space group P4/mmm with 10 atoms in the primitive cell, and didn't keep that symmetry."]}}